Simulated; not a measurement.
{"formula": "CaMgSi", "space_group": "Pnma", "property": "sound speeds, the Debye temperature, and rough estimates of the thermal conductivity", "method": {"name": "Christoffel's equation for sound, starting from the crystal as relaxed in PBEsol", "program": "dft", "run_in": "PBEsol", "by_quantity": ["Debye temperature, longitudinal speed of sound, transverse speed of sound: PBEsol, from the elastic constants"], "in_general": "The elastic constants, from strained cells in the ground state's own method, give the speeds and the Debye temperature. Cahill's model gives the conductivity of a glass, and Slack's formula a rough one for the crystal, with no scattering calculated and the anharmonicity guessed from Poisson's ratio. In our test on 51 measured crystals, with r²SCAN's elastic constants, Slack's was typically off by a factor of 2.6, either way. The ground state's own program gives the stresses. Our own scripts fit the elastic constants to them, and apply the published formulas."}, "values": {"longitudinal_sound_speed_of_a_polycrystal_in_km/s": 6.89, "shear_sound_speed_of_a_polycrystal_in_km/s": 4.28, "Debye_mean_of_the_sound_speeds_in_km/s": 4.71, "highest_sound_speed_in_any_direction_in_km/s": 7.3, "lowest_sound_speed_in_any_direction_in_km/s": 3.76, "acoustic_impedance_of_a_polycrystal_in_MRayl": 15.8, "Debye_temperature_from_the_elastic_constants_in_K": 498, "least_lattice_thermal_conductivity_at_300_K_by_Cahill's_model_in_W/(m_K)": 0.93, "lattice_thermal_conductivity_at_300_K_by_Slack's_formula_in_W/(m_K)": null}, "structure": {"cell": {"a": 7.392, "b": 4.393, "c": 8.24}, "sites": [["Ca", "4c", 0.0191, 0.25, 0.181], ["Mg", "4c", 0.1448, 0.25, 0.5635], ["Si", "4c", 0.2692, 0.25, 0.8843]], "relaxed_in": "PBEsol", "starting_structure": "a measured one from the Crystallography Open Database"}, "notes_on_the_results": {"notes": ["Sound, from the elastic constants by the DFT code's PBEsol: in a polycrystal 6.89 km/s lengthwise and 4.28 in shear, from a bulk modulus of 53.1 GPa, a shear modulus of 42.0 GPa and a density of 2.30 g/cm³. Its acoustic impedance is 15.8 MRayl.", "The three waves' speeds in km/s are 6.84, 4.42 and 4.20 along a; 7.04, 4.68 and 4.42 along b; 6.35, 4.68 and 4.20 along c. Over all directions they range from 3.76 to 7.30.", "Debye temperature: 498 K, from a mean speed of 4.71 km/s, which is over the single crystal's directions and weights the slowest waves most.", "Cahill's model gives 0.93 W/(m K) at 300 K for the conductivity that its lattice would have as a glass, which is roughly the least that it could have.", "In PBEsol it is a metal, whose electrons carry and scatter heat, so Slack's estimate is left out."]}, "run_times": {"this_calculation": ["PBEsol relaxation in a fixed cell for the elastic constants, 6 runs (12 atoms, 1,296 k-points, 4 steps): 34 to 66 s each on 16 vCPUs (AMD EPYC), summing to 5.0 min."]}}